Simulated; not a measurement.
{"material": "amorphous SiO₂/largely crystalline HfO₂ with an oxide layer of 50% Sr and 50% Zr", "family": "dipole layers between amorphous silica and largely crystalline hafnia", "design": {"dopant": "Zr", "codopant": "Sr", "share": 50}, "added_cations_1e14_per_cm2": {"Sr": 3.63, "Zr": 3.63}, "method": "Learned potentials made this structure. NEP89 quenched the two films, and PET-MAD relaxed them, and then, with every mass set to 25 u, melted the middle of the stack at 5000 K, held it at 3200 K for 4.5 ps, cooled it to 1400 K in 9 ps and then to 100 K, and relaxed it. r²SCAN at 500 eV (PAW, Γ point, dipole correction) then relaxed it for up to 12 steps, towards 0.12 eV/Å. Atoms tagged 0 stayed where the potentials put them, and those tagged 2 moved as one body. The undoped stacks' and crystalline oxides' values were calculated beforehand in the DFT code, with the same PAW files. A threshold shift is the vacuum step of a blank, which is the same stack with a layer of HfO₂, less this stack's.", "check_against_measurements": "This method missed its check: for six elements, differences between mean shifts were 0.32 V off, where 0.25 was allowed and predicting no change gives 0.44. That supports a large change's direction, and not its size. The other quantities are unchecked. Measured with Sr alone, in other stacks: the most negative of five caps of unknown dose (Kirsch et al., Applied Physics Letters, 2008), whose shifts were 0.25 to 0.6 V in size (Sivasubramani et al., VLSI Symposium 2007). No measured shift was compared for Zr.", "limits": "There is no silicon channel, gate metal or fixed charge, and the layer was put at the interface by hand. The potentials have no explicit long-range electrostatics. PET-MAD's energies favour large dipoles more than r²SCAN's do, so it probably exaggerates differences between layers. The slab's free faces can set its gap. The melt's height is fixed by an assumed volume for each oxide, which the added thickness mostly repeats.", "note": "This is one small glass. Its step scatters from glass to glass by 0.6 to 1.2 V, depending on the layer, so only the mean of many is a prediction. A state's shares are as the DFT code divides it among the atoms, and another division would give other shares.", "zero_of_the_shifts": "The blank only adds HfO₂ to HfO₂, which should shift nothing, yet its vacuum step lies 0.26 ± 0.05 V from that of the stack with no layer, for an unknown cause. So the zero of these shifts is unsure by about that much, and those from the blank were mostly more negative than the measured ones.", "threshold_shift_of_all_cells_V": {"mean": -0.602, "standard_error": 0.078, "cells": 128, "mean_from_the_stack_with_no_layer": -0.338}, "r2SCAN": {"vacuum_step_hafnia_less_silica_eV": -0.918, "slab_gap_eV": 4.235, "highest_filled_state_shares": {"O": 0.95, "Si": 0.0, "Hf": 0.05, "Sr": 0.0, "Zr": 0.0}, "lowest_empty_state_shares": {"O": 0.42, "Si": 0.0, "Hf": 0.57, "Sr": 0.01, "Zr": 0.01}, "threshold_shift_V": -0.089, "largest_force_left_eV_per_angstrom": 0.297, "dopants": {"Sr": {"effective_coordination_number": 5.51, "oxygen_bond_angstrom": 2.558, "share_of_its_oxygens_on_Si": 0.25, "share_of_its_oxygens_on_Hf": 0.7}, "Zr": {"effective_coordination_number": 4.68, "oxygen_bond_angstrom": 2.048, "share_of_its_oxygens_on_Si": 0.19, "share_of_its_oxygens_on_Hf": 0.69}}, "Si_O_Si_bridges": 44, "oxygens_on_one_Si": 8, "O_O_bonds": 0}, "structure_from_the_learned_potentials": {"cell_angstrom": [10.5, 10.5, 29.0], "elements": "O Si O Si O O O O O O Si O Si O O O O Si O Si O O O Si O O Si O O O O Si Si Si O O Si O Si O O O O O O O Si Si Si O Si O Si Si O Si O O O O Si O Si Si O O O O O O Si O O Hf O O Hf Hf Hf Hf O Hf O O Hf O Hf Hf Hf Hf O Hf O O O Hf O O Hf Hf O O O O O O O O O O O Hf Hf O O O O O Hf O Hf Hf O Hf Hf O O O Hf O O O O O O O Hf O O O O O O O O O Sr Zr O O Zr O O O O O Sr Zr Sr Zr O Sr O O", "tags": "01110011101001001010010001100110000011100011000111010000011110111111101121121222211212222111122112211222212212121121222121121112222112111112121111111111111111111111", "positions_angstrom": [[3.092, 1.121, 7.569], [0.049, 8.073, 11.876], [5.41, 5.74, 9.64], [5.704, 9.403, 10.845], [2.183, 6.984, 5.778], [3.866, 6.94, 7.818], [1.483, 2.148, 9.589], [10.142, 7.633, 10.352], [2.333, 0.636, 11.732], [9.058, 6.115, 8.487], [2.524, 9.698, 10.895], [5.565, 9.463, 7.41], [1.804, 0.98, 8.534], [0.552, 5.255, 10.327], [3.583, 2.873, 5.755], [0.832, 9.074, 6.416], [8.954, 2.307, 10.642], [8.568, 6.41, 6.976], [1.976, 10.082, 9.406], [7.041, 9.083, 7.972], [3.903, 4.361, 8.052], [10.355, 6.939, 13.015], [1.005, 6.893, 8.089], [4.42, 4.039, 6.538], [9.868, 6.897, 6.087], [5.755, 0.471, 11.381], [5.422, 1.915, 10.653], [9.535, 0.22, 5.408], [8.294, 2.97, 8.037], [9.355, 4.002, 12.717], [4.07, 9.158, 10.737], [8.001, 0.454, 5.941], [0.483, 0.132, 6.143], [3.167, 1.306, 5.964], [6.786, 10.088, 5.203], [8.024, 4.979, 6.354], [1.905, 5.009, 11.266], [5.227, 7.668, 14.056], [6.32, 7.117, 12.97], [7.524, 7.674, 7.218], [7.779, 2.079, 5.762], [0.487, 0.898, 7.59], [6.7, 9.131, 9.565], [7.235, 2.44, 12.654], [7.997, 10.326, 7.47], [5.934, 3.531, 6.744], [3.774, 6.914, 6.174], [7.881, 2.933, 9.593], [2.471, 2.015, 10.861], [1.648, 8.587, 11.721], [7.532, 3.424, 6.686], [2.137, 5.484, 12.8], [3.947, 5.738, 8.925], [5.308, 9.598, 5.813], [4.627, 8.132, 5.462], [0.841, 7.464, 6.565], [4.285, 0.281, 5.396], [6.532, 2.022, 9.504], [3.902, 1.796, 10.133], [9.644, 9.38, 12.186], [9.18, 10.258, 13.463], [4.343, 5.45, 5.71], [10.457, 6.434, 9.31], [6.027, 4.838, 10.842], [7.473, 4.375, 10.256], [2.182, 3.376, 11.686], [5.283, 3.438, 11.293], [2.978, 5.636, 10.211], [7.602, 10.112, 13.779], [1.712, 0.873, 5.331], [8.808, 2.566, 12.261], [3.957, 9.831, 15.331], [3.746, 3.262, 21.79], [9.005, 3.177, 19.509], [5.157, 4.731, 19.623], [8.946, 8.508, 23.745], [4.427, 6.566, 19.774], [10.243, 3.257, 23.373], [2.332, 8.51, 22.272], [4.995, 3.258, 23.375], [6.466, 10.258, 21.983], [3.87, 1.06, 16.35], [2.508, 8.64, 20.063], [8.995, 6.757, 21.787], [9.292, 10.306, 19.59], [8.946, 1.51, 23.745], [10.243, 6.757, 23.373], [10.244, 10.257, 23.374], [7.58, 1.508, 22.269], [9.196, 5.502, 14.05], [7.819, 10.238, 18.206], [6.519, 1.351, 18.477], [10.329, 1.613, 20.055], [8.995, 10.256, 21.788], [3.697, 8.51, 23.748], [1.25, 1.702, 18.631], [4.945, 2.507, 17.658], [3.696, 5.014, 23.749], [2.33, 5.011, 22.273], [8.84, 6.764, 19.661], [5.079, 6.983, 17.937], [0.887, 5.008, 23.795], [3.696, 1.511, 23.748], [8.946, 5.009, 23.746], [1.218, 6.76, 21.984], [7.511, 4.237, 15.023], [8.996, 3.258, 21.787], [6.14, 8.507, 23.793], [2.446, 3.338, 18.372], [6.468, 3.257, 21.984], [6.327, 8.368, 11.913], [4.994, 10.257, 23.374], [4.022, 3.078, 19.497], [5.214, 10.261, 17.943], [6.139, 1.507, 23.796], [10.402, 3.227, 17.887], [1.217, 3.258, 21.986], [1.218, 10.26, 21.985], [7.581, 5.008, 22.27], [2.75, 0.396, 17.928], [2.33, 1.509, 22.273], [6.433, 8.534, 18.309], [7.751, 8.509, 20.14], [7.58, 8.508, 22.27], [3.88, 10.216, 19.623], [8.046, 4.93, 20.104], [7.815, 6.993, 18.013], [3.746, 10.259, 21.79], [4.994, 6.757, 23.373], [6.466, 6.757, 21.983], [3.746, 6.761, 21.789], [4.435, 3.698, 14.226], [10.444, 5.79, 18.861], [0.888, 8.508, 23.797], [5.151, 1.39, 19.974], [10.445, 0.245, 17.909], [1.367, 7.299, 19.035], [9.739, 6.106, 15.92], [2.593, 5.818, 19.71], [0.888, 1.507, 23.797], [5.112, 8.569, 19.937], [6.139, 5.007, 23.795], [2.585, 1.449, 20.199], [0.38, 4.008, 15.019], [2.501, 5.241, 15.773], [7.837, 1.495, 20.117], [10.308, 1.72, 15.653], [6.241, 2.954, 14.279], [5.802, 1.242, 15.348], [6.831, 8.753, 16.27], [0.689, 5.069, 16.816], [2.417, 2.089, 15.436], [7.68, 2.952, 18.032], [7.725, 6.825, 13.696], [10.199, 8.403, 19.425], [9.542, 1.367, 13.121], [2.863, 7.557, 14.896], [5.958, 9.567, 14.811], [6.482, 4.994, 17.305], [2.431, 3.942, 14.323], [10.042, 9.969, 14.785], [9.429, 8.497, 16.523], [5.982, 5.725, 12.188], [1.444, 7.245, 17.111]]}, "structure_after_r2SCAN": {"cell_angstrom": [10.5, 10.5, 29.0], "elements": "O Si O Si O O O O O O Si O Si O O O O Si O Si O O O Si O O Si O O O O Si Si Si O O Si O Si O O O O O O O Si Si Si O Si O Si Si O Si O O O O Si O Si Si O O O O O O Si O O Hf O O Hf Hf Hf Hf O Hf O O Hf O Hf Hf Hf Hf O Hf O O O Hf O O Hf Hf O O O O O O O O O O O Hf Hf O O O O O Hf O Hf Hf O Hf Hf O O O Hf O O O O O O O Hf O O O O O O O O O Sr Zr O O Zr O O O O O Sr Zr Sr Zr O Sr O O", "tags": "01110011101001001010010001100110000011100011000111010000011110111111101121121222211212222111122112211222212212121121222121121112222112111112121111111111111111111111", "positions_angstrom": [[3.092, 1.121, 7.569], [0.191, 8.308, 11.703], [5.371, 5.835, 9.707], [5.813, 9.622, 10.882], [2.183, 6.984, 5.778], [3.866, 6.94, 7.818], [1.605, 2.19, 9.556], [10.211, 7.756, 10.241], [2.484, 0.748, 11.666], [9.058, 6.115, 8.487], [2.651, 9.811, 10.855], [5.565, 9.463, 7.41], [1.804, 0.98, 8.534], [0.474, 5.283, 10.26], [3.583, 2.873, 5.755], [0.832, 9.074, 6.416], [9.233, 2.659, 10.477], [8.568, 6.41, 6.976], [2.045, 10.106, 9.379], [7.041, 9.083, 7.972], [3.903, 4.361, 8.052], [10.389, 7.29, 12.893], [1.005, 6.893, 8.089], [4.42, 4.039, 6.538], [9.868, 6.897, 6.087], [5.825, 0.68, 11.533], [5.562, 2.159, 10.824], [9.535, 0.22, 5.408], [8.294, 2.97, 8.037], [9.667, 4.329, 12.616], [4.219, 9.339, 10.708], [8.001, 0.454, 5.941], [0.483, 0.132, 6.143], [3.167, 1.306, 5.964], [6.786, 10.088, 5.203], [8.024, 4.979, 6.354], [1.833, 5.088, 11.161], [5.326, 7.859, 14.132], [6.479, 7.431, 13.11], [7.524, 7.674, 7.218], [7.779, 2.079, 5.762], [0.487, 0.898, 7.59], [6.75, 9.224, 9.596], [7.59, 2.705, 12.492], [7.997, 10.326, 7.47], [5.934, 3.531, 6.744], [3.774, 6.914, 6.174], [7.988, 3.127, 9.594], [2.562, 2.16, 10.852], [1.809, 8.664, 11.608], [7.532, 3.424, 6.686], [2.11, 5.769, 12.574], [3.947, 5.738, 8.925], [5.308, 9.598, 5.813], [4.627, 8.132, 5.462], [0.841, 7.464, 6.565], [4.285, 0.281, 5.396], [6.655, 2.199, 9.673], [4.067, 2.137, 10.254], [9.914, 9.728, 11.845], [9.675, 10.651, 13.155], [4.343, 5.45, 5.71], [10.447, 6.483, 9.281], [6.173, 5.091, 10.883], [7.54, 4.589, 10.186], [2.17, 3.513, 11.631], [5.496, 3.693, 11.536], [2.898, 5.682, 10.1], [8.142, 10.549, 13.666], [1.712, 0.873, 5.331], [9.137, 2.923, 12.091], [4.192, 10.64, 14.79], [3.772, 4.319, 21.286], [8.982, 4.245, 19.061], [5.101, 5.788, 18.96], [8.973, 9.566, 23.241], [4.34, 7.59, 19.25], [10.27, 4.314, 22.869], [2.358, 9.567, 21.768], [5.022, 4.315, 22.871], [6.493, 11.315, 21.479], [4.04, 1.824, 15.901], [2.535, 9.553, 19.574], [9.022, 7.814, 21.283], [9.265, 11.274, 19.074], [8.972, 2.568, 23.241], [10.269, 7.814, 22.869], [10.271, 11.314, 22.87], [7.606, 2.565, 21.765], [9.457, 5.85, 13.998], [7.774, 11.261, 17.693], [6.546, 2.417, 17.985], [10.315, 2.567, 19.625], [9.022, 11.314, 21.284], [3.724, 9.568, 23.244], [1.198, 2.639, 18.211], [4.907, 3.455, 17.116], [3.723, 6.071, 23.245], [2.357, 6.068, 21.769], [8.722, 7.727, 19.178], [4.836, 8.107, 17.384], [0.914, 6.065, 23.291], [3.723, 2.568, 23.244], [8.973, 6.066, 23.242], [1.244, 7.817, 21.48], [7.775, 4.72, 14.721], [9.023, 4.315, 21.283], [6.166, 9.564, 23.289], [2.355, 4.34, 17.824], [6.495, 4.314, 21.48], [6.439, 8.799, 12.132], [5.021, 11.314, 22.87], [3.989, 4.118, 18.946], [5.204, 11.262, 17.476], [6.165, 2.564, 23.292], [10.354, 4.103, 17.519], [1.244, 4.315, 21.482], [1.244, 11.317, 21.481], [7.608, 6.065, 21.766], [2.76, 1.333, 17.45], [2.356, 2.566, 21.769], [6.412, 9.569, 17.851], [7.736, 9.554, 19.623], [7.606, 9.565, 21.766], [3.886, 11.232, 19.142], [7.918, 5.956, 19.682], [7.636, 7.904, 17.554], [3.772, 11.316, 21.285], [5.02, 7.814, 22.869], [6.493, 7.814, 21.478], [3.773, 7.818, 21.285], [4.716, 4.498, 14.23], [10.354, 6.577, 18.699], [0.915, 9.565, 23.293], [5.136, 2.448, 19.449], [10.46, 1.19, 17.467], [1.249, 8.114, 18.885], [9.823, 6.676, 15.802], [2.564, 6.6, 19.496], [0.915, 2.564, 23.293], [5.114, 9.565, 19.462], [6.165, 6.064, 23.291], [2.607, 2.487, 19.693], [0.61, 4.694, 14.884], [2.704, 6.03, 15.625], [7.842, 2.52, 19.611], [10.674, 2.239, 15.148], [6.444, 3.612, 13.887], [6.03, 1.917, 14.905], [6.749, 9.636, 15.815], [0.905, 5.791, 16.688], [2.56, 2.754, 14.955], [7.588, 4.089, 17.632], [7.889, 7.281, 13.844], [10.146, 9.331, 18.966], [10.016, 1.73, 12.781], [3.251, 8.416, 15.34], [6.143, 10.331, 14.196], [6.261, 6.001, 16.555], [2.682, 4.699, 14.21], [10.666, 10.349, 14.384], [9.179, 8.996, 15.745], [6.323, 6.058, 12.168], [1.519, 7.917, 17.017]]}, "run_times": ["melt and quench of 2 cells with the learned potential PET-MAD, 64 runs (164 atoms): 3,184 to 4,962 s each on 4 vCPUs (AMD EPYC, Intel Xeon).", "r²SCAN relaxation, 128 runs (164 atoms): 120 to 1,260 s each on 16 vCPUs (AMD EPYC, Intel Xeon).", "HSE06 single point, 4 runs (164 atoms): 461 to 1,024 s each on 16 vCPUs (AMD EPYC, Intel Xeon)."]}